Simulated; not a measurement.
{"formula": "OsC4O4Cl2", "space_group": "C2/c", "property": "spin–orbit splittings at the band edges", "method": {"name": "r²SCAN with spin–orbit coupling", "program": "dft", "known_error": "In our tests on 11 semiconductors with no atom heavier than tellurium, r²SCAN's split-off energies were typically 5% under the measured ones (in Carrier and Wei, arXiv:cond-mat/0403409), while its gaps are usually too narrow, and its spin splittings have had only one test against measurement (Sakano et al., arXiv:1205.3005)."}, "notes": ["The bands, and so the gap, were made self-consistent with spin–orbit coupling, with no atom moved.", "The crystal has an inversion, which with time reversal keeps every level twofold, so no band's spins are split.", "Coordinates of k are in the reciprocal axes of the conventional cell.", "The remaining notes are on the crystal's structure and ground state.", "In a crystal of molecules, the gap in r²SCAN+rVV10 was typically 35 to 45% narrower than by G₀W₀ in our tests."], "structure": {"cell": {"a": 6.549, "b": 10.159, "c": 11.418, "beta": 96.11}, "sites": [["Os", "4e", 0, 0.0703, 0.25], ["C", "8f", 0.0919, 0.2024, 0.1499], ["C", "8f", 0.2257, 0.4339, 0.6587], ["O", "8f", 0.0646, 0.4335, 0.6124], ["O", "8f", 0.1426, 0.2844, 0.0918], ["Cl", "8f", 0.1297, 0.8972, 0.1302]], "relaxed_in": "r²SCAN+rVV10", "starting_structure": "a measured one from the Crystallography Open Database"}, "values": {"r²SCAN_gap_without_the_coupling_eV": 3.27, "r²SCAN_gap_with_the_coupling_eV": 3.19, "valence_top_at": "near k = (0.19, 0, −0.29)", "conduction_bottom_at": "Γ", "valence_spin_splitting_meV": 0, "valence_spin_splitting_coefficient_α_eV_Å": 0, "conduction_spin_splitting_meV": 0, "conduction_spin_splitting_coefficient_α_eV_Å": 0}, "ground_state": {"method": "r²SCAN+rVV10", "program": "dft", "energy_above_hull_meV_per_atom": 98, "magnetic_order": "none"}, "notes_on_the_results": {"notes": ["Without the coupling, neither edge is a threefold level that lies clear of the other bands, so no split-off energy is given."]}, "run_times": {"this_property": ["r²SCAN single point (22 atoms, 32 k-points): 16 s on 4 vCPUs (Intel Xeon).", "r²SCAN single point (22 atoms, 108 k-points): 9 s on 16 vCPUs (Intel Xeon).", "r²SCAN single point with band energies, 3 runs (22 atoms, 32 k-points): from 4 s (bands at 32 k-points) to 8 s (bands at 81 k-points) on 16 vCPUs, summing to 18 s.", "r²SCAN+SOC single point with band energies (22 atoms, 32 k-points, with a search for the band edges over many further k-points): 14 s on 16 vCPUs (AMD EPYC).", "Together these used 12 vCPU-minutes."]}}